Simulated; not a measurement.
{"molecule": "Mo(iPrCp)", "what": "The cross section and rate for the ionisation of (isopropylcyclopentadienyl)molybdenum by electrons, with its polarisability, in the gas", "formula": "C8H11Mo", "ligands": {"iPrCp": "isopropylcyclopentadienyl"}, "about": "Each species is calculated as one molecule in vacuum, in its lowest form found. Molecules are chosen to fill series, and some have never been made.", "series": ["The ions of M(iPrCp), in the gas", "The ions of MoX, in the gas", "The ions of Mo(iPrCp)Hₙ, in the gas"], "method": {"structure": "The lowest form found of the neutral, a sextet, from starts that the learned potential OrbMol-v2 proposed. It was relaxed in ωB97X-D3(BJ), in PySCF.", "cross_section": "The binary-encounter-Bethe (BEB) model of Kim and Rudd (Phys. Rev. A 50, 3954), a formula with no fitted constant, on the binding and kinetic energies of Hartree–Fock orbitals from PySCF 2.15.1. Those are in def2-TZVP. The level with the largest share (72%) of the orbital that ωB97X-D3(BJ)'s ion lacks is moved to ωB97M-V's vertical ionisation energy, as is any that lies above that, and the others keep Hartree–Fock's energies, which are often too deep. The rates depend strongly on those levels, so they're rougher than the peak. It's the total over all the ions that a collision gives, but leaves out excitation followed by autoionisation. Orbitals of like energies are listed together. Atoms beyond Ne have that basis uncontracted, and SBKJC core potentials, after Huo and Kim (Chem. Phys. Lett. 319, 576). Ionisation from those cores is left out.", "on_G₀W₀'s_levels": "The same sum, on ωB97X-D3(BJ)'s orbitals in that basis, with their binding energies from PySCF's G₀W₀ (density-fitted, by analytic continuation), and with no level moved. Each estimates a band of the photoelectron spectrum, without spin–orbit coupling, though beyond about 20 eV a real band often breaks up into satellites. Levels that DFT puts deeper than 40 eV only keep DFT's energies, and are marked so. A level's make-up is Löwdin's, in the free atoms' orbitals. Each spin has levels of its own, which only roughly stand for the ion's multiplets.", "dipole_and_polarisability": "ωB97M-V without its VV10 term, in PySCF, with all electrons in x2c-TZVPPall and diffuse functions. The polarisability is the electronic part alone, from the dipole in small static fields."}, "checks_against_measurements": ["On 1 measured peak cross section of a transition metal's compound, BEB on Hartree–Fock's levels is off by 0.30 Å² (2.0%), but that is too few to judge. BEB on G₀W₀'s levels is off by 9.7%.", "The rates, and the cross sections away from the peak, aren't checked.", "On 23 measured first photoelectron bands of transition metals' compounds (mostly closed shells), G₀W₀ is off by a mean of 0.25 eV (2.6%) and at most 0.7 eV, which passes the limit of 5% that was set beforehand. Their deeper levels aren't checked.", "On 16 measured polarisabilities (of hydrides, halides, three metallocenes and OsO4), ωB97M-V is off by a mean of 0.31 Å³ (3.6%), which passes the limit of 6% that was set beforehand, as do its trends. It had no case like this one, so this counts as unchecked."], "vertical_ionisation_energy_eV": {"ωB97M-V": 5.91, "PBE0-D3(BJ)": 5.92, "r²SCAN-D4": 6.01, "B2GP-PLYP-D3(BJ)": 5.88}, "Hartree–Fock_orbitals_[binding_eV,kinetic_eV,electrons]": [[6.2, 16.0, 1, "moved to the ionisation energy"], [7.2, 36.9, 1], [8.9, 31.0, 1], [9.2, 30.4, 1], [9.4, 34.6, 1], [10.3, 50.2, 1], [10.6, 52.4, 1], [10.9, 51.9, 1], [11.4, 43.2, 1], [12.8, 32.7, 2], [13.1, 34.9, 4], [14.2, 29.6, 2], [14.6, 31.6, 6], [15.2, 33.5, 2], [15.7, 27.7, 2], [16.0, 28.8, 2], [16.8, 27.1, 2], [18.6, 30.2, 2], [19.8, 31.6, 2], [20.4, 34.9, 2], [22.2, 35.8, 2], [25.3, 35.1, 2], [26.2, 40.8, 4], [29.3, 35.9, 2], [32.1, 38.2, 2], [45.5, 51.1, 2], [46.4, 50.2, 1], [53.0, 49.5, 3], [77.9, 33.1, 1], [83.5, 32.4, 1], [305.7, 435.9, 16]], "BEB_cross_section_Å²": {"8 eV": 0.841, "10 eV": 1.9, "12 eV": 3.27, "15 eV": 5.65, "20 eV": 10.6, "30 eV": 17.6, "50 eV": 23.1, "70 eV": 24.1, "100 eV": 23.3, "200 eV": 18.3, "500 eV": 10.7, "1000 eV": 6.46}, "its_peak": {"eV": 70, "Å²": 24.1}, "BEB_rate_coefficient_for_Maxwellian_electrons_m³_per_s": {"kT = 2 eV": {"value": 2.4e-15, "with_the_methods'_highest_and_lowest_ionisation_energies": [2.3e-15, 2.4e-15]}, "kT = 3 eV": {"value": 1.1e-14, "with_the_methods'_highest_and_lowest_ionisation_energies": [1e-14, 1.1e-14]}, "kT = 5 eV": {"value": 4.7e-14, "with_the_methods'_highest_and_lowest_ionisation_energies": [4.6e-14, 4.7e-14]}, "kT = 10 eV": {"value": 1.9e-13, "with_the_methods'_highest_and_lowest_ionisation_energies": [1.9e-13, 1.9e-13]}}, "on_G₀W₀'s_levels": {"G₀W₀_levels_[binding_eV,kinetic_eV,electrons,make-up]": [[6.0, 33.4, 1, "35% Mo 4d, 32% C 2p"], [6.1, 42.3, 1, "51% Mo 4d, 43% C 2p"], [7.7, 46.7, 1, "85% Mo 4d"], [7.9, 50.0, 2, "95% Mo 4d"], [8.3, 33.8, 1, "84% C 2p"], [8.6, 31.4, 1, "87% C 2p"], [9.2, 38.8, 1, "58% C 2p, 37% Mo 4d"], [9.5, 37.5, 1, "57% C 2p, 40% Mo 4d"], [11.7, 33.6, 2, "62% C 2p, 36% H 1s"], [11.7, 38.2, 2, "78% C 2p"], [12.0, 33.2, 2, "72% C 2p, 24% H 1s"], [12.9, 33.0, 4, "74% C 2p, 23% H 1s"], [13.1, 34.3, 1, "72% C 2p, 25% H 1s"], [13.2, 30.5, 3, "70% C 2p, 25% H 1s"], [13.5, 32.1, 2, "69% C 2p, 26% H 1s"], [14.2, 28.6, 2, "74% C 2p"], [14.5, 29.2, 2, "70% C 2p, 24% H 1s"], [15.3, 27.7, 2, "68% C 2p, 24% H 1s"], [16.5, 31.4, 2, "63% C 2p, 21% H 1s"], [17.3, 31.1, 2, "53% C 2p, 26% H 1s"], [17.7, 35.4, 2, "52% C 2p, 23% C 2s"], [19.4, 36.6, 2, "38% C 2p, 33% C 2s"], [22.0, 41.4, 4, "53% C 2s, 30% C 2p"], [22.1, 36.1, 2, "49% C 2s, 33% H 1s"], [24.9, 36.6, 2, "61% C 2s, 20% C 2p"], [26.5, 38.7, 2, "66% C 2s, 22% C 2p"], [41.9, 50.3, 3, "99% Mo 4p", "DFT's"], [45.3, 49.8, 3, "99% Mo 4p", "DFT's"], [69.3, 33.1, 1, "98% Mo 4s", "DFT's"], [72.1, 32.9, 1, "98% Mo 4s", "DFT's"], [279.4, 435.5, 16, "99% C 1s", "DFT's"]], "BEB_cross_section_Å²": {"8 eV": 0.794, "10 eV": 2.43, "12 eV": 4.22, "15 eV": 7.79, "20 eV": 13.9, "30 eV": 22.2, "50 eV": 28.2, "70 eV": 29.0, "100 eV": 27.7, "200 eV": 21.5, "500 eV": 12.4, "1000 eV": 7.5}, "its_peak": {"eV": 67, "Å²": 29.0}, "BEB_rate_coefficient_for_Maxwellian_electrons_m³_per_s": {"kT = 2 eV": 2.9e-15, "kT = 3 eV": 1.4e-14, "kT = 5 eV": 6.1e-14, "kT = 10 eV": 2.4e-13}, "agreement": "Its first level, at 6.04 eV, is 2% above ωB97M-V's vertical ionisation energy without its spin–orbit shift. Its peak is 20% above that on Hartree–Fock's levels, and its rate at kT = 3 eV is 28% above theirs."}, "in_ωB97M-V": {"dipole_moment_D": 1.18, "mean_polarisability_Å³": "It has no value, since the dipole didn't change linearly with the field."}, "atoms_in_ωB97X-D3(BJ)_Å": "Mo 0.000 0.000 0.000; C 1.318 1.345 1.467; C 1.837 1.414 0.128; C 1.936 2.675 -0.704; C 1.869 2.400 -2.208; C 3.219 3.437 -0.339; C 2.449 0.148 -0.147; C 2.279 -0.684 0.988; C 1.592 0.055 1.988; H 0.840 2.170 1.996; H 1.075 3.310 -0.433; H 2.720 1.781 -2.536; H 1.906 3.342 -2.778; H 0.941 1.870 -2.475; H 3.256 3.659 0.739; H 4.108 2.835 -0.589; H 3.284 4.389 -0.891; H 2.969 -0.122 -1.066; H 2.619 -1.717 1.078; H 1.315 -0.308 2.978", "run_times": ["ωB97X-D3(BJ) relaxations of a neutral species, with its vibrations, and its single points in four functionals and with spin–orbit coupling, and its ions at that structure, its Hartree–Fock orbitals and its dipole in small fields, in PySCF (20 atoms): 3,366 s on 8 vCPUs (Intel Xeon).", "ωB97X-D3(BJ) single points of a neutral and its cation, with the neutral's Hartree–Fock orbitals and G0W0 levels, in PySCF (20 atoms): 304 s on 8 vCPUs (Intel Xeon)."]}